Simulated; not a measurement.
{"formula": "Ba2Cu2Cd2S5", "space_group": "C2/m", "property": "point defect", "of": {"defect": "Cd on Cu's site"}, "method": {"name": "HSE06 supercell at one k-point, with the atoms held where r²SCAN left them after a search in PBEsol, and corrected for its size", "program": "VASP 6.6.1, with our DFT code for the band gap and the permittivities, and pydefect 0.10.1 for the correction"}, "notes": ["Charges from +1 to −3 were calculated, in a supercell of 55 atoms whose images lie 10.1 Å apart. There, at one mean-value k-point, away from Γ, VASP relaxed 19 defect structures with PBEsol, and then, with r²SCAN, the best at each charge that the defect held. A relaxation stops, often at its first step in the second functional, once it is predicted to gain under 4 meV more in the first or 8 meV in the second, and that gain is counted. One that runs out of steps may have up to 50 meV left. The size correction (after Kumagai and Oba) uses a static permittivity of 11.6 to 19.9 by axis.", "VASP then ran HSE06 on six of the defect's structures and on the perfect cell, with the atoms held. Those are the states that were stable in r²SCAN or might become so, and the hybrid hasn't tested any other charge. The valence-band top is the perfect cell's highest level, moved by r²SCAN's step from its k-point to the true top, and the gap of 2.2 eV is HSE06's by our DFT code.", "Only the nearest neighbours are listed, so longer bonds may be left out.", "The remaining notes are on the crystal's structure and ground state.", "r²SCAN puts Cu's and Ag's filled d levels too high, so such a compound's gap is typically 0.6 to 1.1 eV too narrow, and can close."], "caution": "Some of these results are doubtful; see the notes after them.", "values": {"host_band_gap_eV": 2.19, "stable_charges": [1, -1, -3], "further_charges_may_be_stable": true, "transition_levels": [{"charges": "+1/-1", "above_valence_band_eV": 1.48, "below_conduction_band_eV": 0.72}, {"charges": "-1/-3", "above_valence_band_eV": 2.18, "below_conduction_band_eV": 0.01}]}, "structure": {"cell": {"a": 14.717, "b": 4.102, "c": 9.204, "beta": 113.58}, "sites": [["Ba", "4i", 0.3298, 0, 0.8038], ["Cu", "4i", 0.3759, 0, 0.4533], ["Cd", "4i", 0.0503, 0, 0.7572], ["S", "2a", 0, 0, 0], ["S", "4i", 0.1285, 0, 0.4409], ["S", "4i", 0.3369, 0, 0.1852]], "relaxed_in": "r²SCAN", "starting_structure": "a calculated one from the Open Quantum Materials Database"}, "ground_state": {"method": "r²SCAN", "program": "our DFT code", "energy_above_hull_meV_per_atom": 9, "magnetic_order": "none"}, "notes_on_the_results": {"notes": ["As the Fermi level rises through the gap, the defect's charge goes from +1 to −1, then −3. (+1/−1) lies 1.48 eV above the valence-band top and 0.72 eV below the conduction-band bottom. It takes more than one electron at once, but there the charge 0 lies 0.09 eV higher, so near that a negative U isn't shown. (−1/−3) lies 2.18 eV above the valence-band top and 0.01 eV below the conduction-band bottom. It takes more than one electron at once (negative U), and there the charge −2 lies 0.21 eV higher.", "Counting from the valence-band top, the study from r²SCAN's energies, in the same gap, has (+1/0) at 1.26 eV; (0/−1) unsettled at 1.65 eV; (−1/−3) at 2.11 eV. That study's energy at a charge of 0 isn't plain r²SCAN's, whose self-interaction tends to spread a carrier. The trapped electron's energy is taken from its orbital, as calculated in the same structure without that carrier. Not all of that study's levels are settled.", "At a charge of +1, it has 3 S at 2.51 Å and 1 Cu at 2.83 Å, where Cu had 3 S at 2.29 Å, and lies 0.5 Å off the site. At a charge of −1, it has 1 Cu at 2.60 Å, 3 S at 2.65 to 2.69 Å, 4 Cd at 2.83 to 3.44 Å and 1 Ba at 3.65 Å, where Cu had 3 S at 2.29 Å, 2 Cd at 3.29 Å and 1 Ba at 3.55 Å, and lies 0.6 Å off the site, and one S atom has moved 0.8 Å off its site. At a charge of −3, it has 3 S at 2.63 to 2.76 Å, 1 Cu at 2.67 Å and 3 Cd at 2.88 to 3.18 Å, where Cu had 3 S at 2.29 Å and 1 Cd at 3.29 Å, and lies 0.5 Å off the site, and 3 S atoms have moved 0.6 to 0.7 Å off their sites.", "With self-interaction taken out, the study in r²SCAN traps an electron 0.93 eV from the conduction-band bottom, at a charge of 0. Methods can differ by half an eV or more on such a carrier, even on one structure.", "At a charge of −1 and −3 at least one starting structure didn't settle, or rearranged the whole cell, and is left out. That near the conduction-band bottom, and at so high a charge, (−1/−3) may not lie in the gap at all, given the error of the correction for the cell's size."], "on_the_method": {"known_error": "This sort of defect wasn't checked systematically, but donors' levels deeper than 0.1 eV were 0.3 eV from measured ones on average, and anion vacancies' 0.5 eV."}}, "run_times": {"this_property": ["Our DFT code, r²SCAN single point (11 atoms, 36 k-points): 12 s on 4 vCPUs (Intel Xeon).", "Our DFT code, HSE06 single point with band energies (11 atoms, 60 k-points, bands at 5 k-points): 3.1 min on 16 vCPUs (Intel Xeon).", "Our DFT code, r²SCAN single point with band energies (11 atoms, 108 k-points, bands at 4 k-points): 21 s on 4 vCPUs (Intel Xeon).", "Our DFT code, r²SCAN DFPT Γ-point phonons, permittivity and Born charges with their ground state (11 atoms, 108 k-points, further k-points of its own for the field's response): 80 s on 16 vCPUs (AMD EPYC).", "pydefect, finite-size charge corrections, 30 runs: 2 to 3 s each on 4 vCPUs, summing to 71 s.", "Its runs, timed or not, include those on the perfect crystal, and the semilocal search for the defect's structures."]}}